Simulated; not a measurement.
{"formula": "Mg2In2S5", "space_group": "P-3m1", "property": "one free layer's structure and bands, and the energy to peel it off the crystal", "method": {"name": "r²SCAN+rVV10, with HSE06 for the gap that is marked so", "program": "dft", "known_error": "In our tests its exfoliation energies lay within the wide scatter of measurements for three crystals and 35% under the one measurement for a fourth, the gaps of 11 monolayers were on average a fifth narrower than tunnelling spectra give on a substrate (which itself narrows them), and the ionisation energies of three dichalcogenides were within 0.15 eV of the usual values on a substrate, so that with the narrow gaps their affinities came out 0.4 to 0.6 eV too large, while wide-gap BN's ionisation energy was 1.5 eV too small. Those tests were all without HSE06."}, "notes": ["The layer's values leave out spin–orbit coupling.", "The shortest contact between the crystal's layers is S–S.", "The layer was relaxed with about 14 Å of vacuum between its images, keeping its symmetry, and wasn't tested for distortions or unstable vibrations. Its cell is converged to about 0.3% by its stress, with any steps made between relaxations in fixed cells.", "The space group and the ground state are the bulk crystal's, as are the sizes of the errors in the later notes, though their warnings about the method hold for the layer too.", "The remaining notes are on the crystal's structure and ground state.", "The gap in r²SCAN+rVV10 is typically 20 to 30% too narrow, by our tests."], "caution": "Some of these results are doubtful; see the notes after them.", "values": {"exfoliation_energy_meV_per_Å2": 16.2, "exfoliation_energy_meV_per_atom": 23, "layer_band_gap_eV": 1.89, "layer_gap_is_direct": true, "layer_valence_top_at": "Γ", "layer_conduction_bottom_at": "Γ", "layer_band_gap_hse06_eV": 2.4, "layer_ionisation_energy_eV": 5.98, "layer_electron_affinity_eV": 4.08, "layer_magnetic_order": "none", "layer_thickness_between_outermost_nuclei_Å": 12.61, "layer_strain_when_freed_percent": 0.0, "layer_spacing_in_the_crystal_Å": 15.65, "shortest_contact_between_layers_Å": 3.77}, "structure": {"free_layer": {"layer_group_in_its_standard_setting": "p-3m1", "cell": {"a": 3.844, "b": 3.844, "gamma": 120.0}, "columns": ["element", "x", "y", "height_Å"], "atoms": [["Mg", 0.3333, 0.6667, -1.489], ["Mg", 0.6667, 0.3333, 1.489], ["In", 0.6667, 0.3333, -5.146], ["In", 0.3333, 0.6667, 5.146], ["S", 0.3333, 0.6667, -6.303], ["S", 0.6667, 0.3333, -2.771], ["S", 0.0, 0.0, 0.0], ["S", 0.3333, 0.6667, 2.771], ["S", 0.6667, 0.3333, 6.303]], "relaxed_in": "r²SCAN+rVV10"}, "bulk_crystal": {"cell": {"a": 3.844, "c": 15.646}, "sites": [["Mg", "2d", "1/3", "2/3", 0.0952], ["In", "2d", "1/3", "2/3", 0.6711], ["S", "1a", 0, 0, 0], ["S", "2d", "1/3", "2/3", 0.4025], ["S", "2d", "1/3", "2/3", 0.8229]], "relaxed_in": "r²SCAN+rVV10", "starting_structure": "a calculated one, made by putting other elements into a structure from the Materials Project or the Crystallography Open Database and relaxing it with the learned potential PET-OMat"}}, "ground_state": {"method": "r²SCAN+rVV10", "program": "dft", "energy_above_hull_meV_per_atom": 41, "magnetic_order": "none"}, "notes_on_the_results": {"notes": ["Where the edges lie is less sure than the gap, since other valleys may come close.", "In HSE06, by the DFT code, at the same positions and without spin–orbit coupling, the layer's gap is 2.40 eV, direct or nearly so. The crystal's gap in HSE06 is 2.16 eV."]}, "run_times": {"this_property": ["r²SCAN+rVV10 single point, 6 runs (9 atoms): from 3 s (72 k-points) to 12 s (36 k-points, cell with vacuum) on 4 vCPUs, summing to 44 s.", "r²SCAN+rVV10 relaxation in a fixed cell, 2 runs (9 atoms, 36 k-points, cell with vacuum, 4 steps): 9 to 23 s each on 4 vCPUs.", "r²SCAN+rVV10 single point with band energies, 2 runs (9 atoms, 36 k-points, cell with vacuum): 10 s (bands at 6 k-points) and 16 s (bands at 37 k-points) on 4 vCPUs (AMD EPYC).", "HSE06 single point, 2 runs (9 atoms): 13 s (36 k-points, cell with vacuum) and 18 s (72 k-points) on 16 vCPUs (AMD EPYC).", "Together these used 15 vCPU-minutes."]}}